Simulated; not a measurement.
{"formula": "Ba3CdTa2O9", "space_group": "P-3m1", "property": "point defect", "of": {"defect": "N on O's site", "site": ["O", "3e", 0.5, 0, 0]}, "method": {"name": "HSE06 supercell at one k-point, with the atoms held where r²SCAN left them after a search in PBEsol, and corrected for its size", "program": "VASP 6.6.1, with our DFT code for the band gap and the permittivities, and pydefect 0.10.1 for the correction"}, "notes": ["Only the nearest neighbours are listed, so longer bonds may be left out.", "In such a compound of Ta, HSE06's gap may be too wide as well as too narrow, and the levels' depths err with it.", "The remaining notes are on the crystal's structure and ground state.", "In a wide-gap oxide of Ti, V, Nb, Ta, Mo or W, the gap in r²SCAN is typically 0 to 15% below the measured edge of absorption, by our tests.", "With spin–orbit coupling a gap in r²SCAN is usually too narrow, so it needn't be nearer the real one than the gap without."], "values": {"host_band_gap_eV": 5.09, "stable_charges": [3, 2, -1], "further_charges_may_be_stable": true, "transition_levels": [{"charges": "+3/+2", "above_valence_band_eV": 1.18, "below_conduction_band_eV": 3.92}, {"charges": "+2/-1", "above_valence_band_eV": 1.89, "below_conduction_band_eV": 3.2}]}, "structure": {"cell": {"a": 5.885, "c": 7.273}, "sites": [["Ba", "1a", 0, 0, 0], ["Ba", "2d", "1/3", "2/3", 0.3369], ["Cd", "1b", 0, 0, 0.5], ["Ta", "2d", "1/3", "2/3", 0.832], ["O", "3e", 0.5, 0, 0], ["O", "6i", 0.1767, 0.8233, 0.6864]], "relaxed_in": "r²SCAN", "starting_structure": "a calculated one from the Materials Project"}, "ground_state": {"method": "r²SCAN", "program": "our DFT code", "energy_above_hull_meV_per_atom": 0, "magnetic_order": "none"}, "notes_on_the_results": {"notes": ["Charges from +3 to −1 were calculated, in a supercell of 90 atoms whose images lie 10.2 Å apart. There, at one mean-value k-point, away from Γ, VASP relaxed 16 defect structures with PBEsol, and then, with r²SCAN, the best at each charge that the defect held. A relaxation stops, often at its first step in the second functional, once it is predicted to gain under 4 meV more in the first or 8 meV in the second, and that gain is counted. One that runs out of steps may have up to 50 meV left. The size correction (after Kumagai and Oba) uses a static permittivity of 32 to 52 by axis. Of two sites it is on the one that is lowest at a charge of −1, by 0.06 eV in PBEsol. Its other charges were started only there, and on another site its levels may differ.", "VASP then ran HSE06 on five of the defect's structures and on the perfect cell, with the atoms held. Those are the states that were stable in r²SCAN or might become so, and the hybrid hasn't tested any other charge. The valence-band top is the perfect cell's highest level, moved by r²SCAN's step from its k-point to the true top, and the gap of 5.1 eV is HSE06's by our DFT code. These values leave out spin–orbit coupling, which narrows the ground state's gap by 0.14 eV.", "As the Fermi level rises through the gap, the defect's charge goes from +3 to +2, then −1. (+3/+2) lies 1.18 eV above the valence-band top and 3.92 eV below the conduction-band bottom. (+2/−1) lies 1.89 eV above the valence-band top and 3.20 eV below the conduction-band bottom. It takes more than one electron at once, but there the charge +1 lies 0.01 eV higher and 0 lies 0.00 eV higher, so near that a negative U isn't shown.", "Counting from the valence-band top, the study from r²SCAN's energies, in the same gap, has (+3/+2) at 0.95 eV; (+2/0) at 1.76 eV; (0/−1) at 1.93 eV.", "At a charge of −1, it has 2 Ta at 2.02 Å and 4 Ba at 2.88 to 3.04 Å, where O had 2 Ta at 2.09 Å and 4 Ba at 2.94 to 2.98 Å. At a charge of +2, with one unpaired electron and 59% of the atoms' spin on one N, it has 1 O at 1.38 Å, 2 Ta at 2.20 to 2.27 Å and 4 Ba at 3.04 to 3.17 Å, where O had 2 Ta at 2.09 Å and 4 Ba at 2.94 to 2.98 Å, and one O atom has moved 1.4 Å towards the defect's site. At a charge of +3, it has 2 O at 1.46 Å, 2 Ta at 2.24 Å and 1 Ba at 3.02 Å, where O had 2 Ta at 2.09 Å and 4 Ba at 2.94 to 2.98 Å (of which 3 Ba are now 3.15 to 3.23 Å away), and 2 O atoms have moved 1.4 to 1.5 Å towards the defect's site."], "on_the_method": {"known_error": "Only two deep acceptors' levels were checked, which were 0.06 and 0.13 eV deeper than measured."}}, "run_times": {"this_property": ["Our DFT code, r²SCAN single point (15 atoms, 4×4×4 k-mesh): 4 s on 4 vCPUs (AMD EPYC 9R45).", "Our DFT code, HSE06 single point with band energies (15 atoms, 36 k-points, bands at 3 k-points): 76 s on 16 vCPUs (Intel Xeon).", "Our DFT code, r²SCAN single point with band energies (15 atoms, 100 k-points, bands at 4 k-points): 16 s on 4 vCPUs (Intel Xeon).", "Our DFT code, r²SCAN DFPT Γ-point phonons, permittivity and Born charges with their ground state (15 atoms, 4×4×4 k-mesh, further k-points of its own for the field's response): 34 s on 16 vCPUs (AMD EPYC).", "pydefect, finite-size charge corrections, 21 runs: 1 to 4 s each on 4 vCPUs, summing to 48 s.", "Its runs, timed or not, include those on the perfect crystal, and the semilocal search for the defect's structures."]}}